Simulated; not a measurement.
{"formula": "AgBS2", "space_group": "R3c", "property": "point defect", "of": {"defect": "Pm on Ag's site"}, "method": {"name": "r²SCAN supercell at one k-point, searched from several starting structures in PBEsol, corrected for its size, and set against HSE06's band edges, with the 4f electrons of Pm held in the core, as many as Pm³⁺ has", "program": "VASP 6.6.1, with our DFT code for the band edges and the permittivity, and pydefect 0.10.1 for the correction", "known_error": "This sort of defect wasn't checked systematically, but donors' levels deeper than 0.1 eV were 0.4 eV from measured ones on average, and anion vacancies' 0.6 eV; any level at which the 4f shell of Pm gains or loses an electron is missing, and so is any charge that needs one; formation energies were 0.5 eV off for Schottky and Frenkel pairs, nearly all in halides, and a like calculation of neutral oxygen vacancies was 0.8 eV off."}, "notes": ["Charges from +2 to −2 were calculated, in a supercell of 48 atoms whose images lie 10.2 Å apart. There, at one mean-value k-point, away from Γ, VASP relaxed 18 defect structures with PBEsol, and then, with r²SCAN, the best at each charge that the defect held. A relaxation stops, often at its first step in the second functional, once it is predicted to gain under 4 meV more in the first or 8 meV in the second, and that gain is counted. One that runs out of steps may have up to 50 meV left. The size correction (after Kumagai and Oba) uses a static permittivity of 5.0 to 7.4 by axis.", "Only the nearest neighbours are listed, so longer bonds may be left out.", "The remaining notes are on the crystal's structure and ground state.", "r²SCAN puts Cu's and Ag's filled d levels too high, so such a compound's gap is typically 0.6 to 1.1 eV too narrow, and can close."], "caution": "Some of these results are doubtful; see the notes after them.", "values": {"stable_charges": null, "transition_levels": null, "formation_energy_with_fermi_level_at_valence_band_top_eV": null, "formation_energy_with_fermi_level_in_mid_gap_eV": null}, "structure": {"cell": {"a": 15.517, "c": 7.322}, "sites": [["Ag", "18b", 0.0131, 0.4686, 0], ["B", "18b", 0.021, 0.1208, 0.6265], ["S", "18b", 0.0429, 0.2461, 0.6417], ["S", "18b", 0.131, 0.0229, 0.1217]], "relaxed_in": "r²SCAN", "starting_structure": "a guess, made by putting other elements into another crystal's structure, and relaxing or resizing it with learned potentials"}, "ground_state": {"method": "r²SCAN", "program": "our DFT code", "energy_above_hull_meV_per_atom": 0, "magnetic_order": "none"}, "notes_on_the_results": {"notes": ["The band edges are HSE06's, by our DFT code, 3.0 eV apart. Aligned by the mean electrostatic potential, HSE06's valence-band top lies 0.47 eV below r²SCAN's, and its conduction-band bottom 0.24 eV above r²SCAN's, whose gap is 2.33 eV with the supercell's settings. Unless it is said below, a deep level stays put while those edges move, so its depth changes by that edge's shift.", "The defect's levels aren't settled, since at a charge of 0 and −2 the whole cell rearranged. Started from the same rearrangement, the perfect supercell gains nothing that matters in PBEsol, so the rearrangement is the defect's own, and reaches too far for this cell.", "The study goes on without counting those runs of the defect, so none of the numbers below is settled. That leaves no calculated state at a charge of −2, though one there may be stable. It may lie far lower, so any formation energy below may be far too high, and any charge beyond those that were calculated is a guess. As the Fermi level rises through the gap, the defect's charge goes from +2 to +1, then 0, then −1. (+2/+1) lies 1.58 eV above the valence-band top and 1.46 eV below the conduction-band bottom. (+1/0) lies 1.64 eV above the valence-band top and 1.39 eV below the conduction-band bottom. (0/−1) lies 2.33 eV above the valence-band top and 0.71 eV below the conduction-band bottom.", "At a charge of +2, it has 5 S at 2.79 to 3.10 Å, 1 Ag at 3.27 Å and 1 B at 3.33 Å, where Ag had 3 S at 2.51 to 2.55 Å and 1 B at 3.37 Å, and lies 1.5 Å off the site. At a charge of +1, with one unpaired electron and 45% of the atoms' spin on one Pm, it has 4 S at 2.73 to 2.92 Å, 1 Ag at 3.18 Å and 1 B at 3.24 Å, where Ag had 3 S at 2.51 to 2.55 Å and 1 B at 3.30 Å, and lies 0.6 Å off the site, and one Ag atom has moved 1.0 Å towards the defect's site. At a charge of 0, it has 4 S at 2.77 to 2.98 Å, 1 Ag at 2.97 Å and 2 B at 3.24 Å, where Ag had 3 S at 2.51 to 2.55 Å and 2 B at 3.30 to 3.43 Å, and lies 0.6 Å off the site, and one Ag atom has moved 1.4 Å towards the defect's site. At a charge of −1, with one unpaired electron and 76% of the atoms' spin on one B and one Pm, it has 4 S at 2.69 to 2.94 Å, 2 B at 2.79 to 3.16 Å and 1 Ag at 2.99 Å, where Ag had 3 S at 2.51 to 2.55 Å and 1 B at 3.30 Å, and lies 0.7 Å off the site, and one Ag atom has moved 1.4 Å towards the defect's site.", "Formation energy, not settled: 3.33 eV with the Fermi level in mid-gap (0.30 eV at the valence-band top and 2.81 eV at the conduction-band bottom), under the conditions of growth that favour the defect most, with chemical potentials, counted from the elements at 0 K, of −5.36 eV for Pm and 0.00 eV for Ag, in equilibrium with elemental Ag, solid B₂S₃ from our own calculations and solid PmBS₃ (structure by analogy).", "At a charge of +1 the defect can capture a hole from the valence-band top, which frees 1.58 eV. Its luminescence isn't settled, since its levels aren't, so these numbers are only for information. The atoms then rearrange, by 29.4 amu^½ Å in mass-weighted distance, and give 0.86 eV to phonons, so the emission peaks at 0.72 eV. Of that relaxation, 0.15 eV is the correction for the cell's size, mostly for the ions' polarisation beyond it. The motion and its forces are only those within the cell. An atom moves by 1.5 Å or more, so that distance is too long if a like site lies nearer. By the forces that set off that motion, the phonons' mean energy is 17 meV, and so the Huang–Rhys factor is 51. That makes the band 0.28 eV wide at half its height in the cold, and 0.51 eV at 300 K. The two states' parabolas cross 0.15 eV up, which is the classical barrier to capture without light. Any error in HSE06's gap passes into these energies.", "At a charge of 0 and −2 at least one starting structure didn't settle, or rearranged the whole cell, and is left out. The 4f electrons of Pm are held in the core, so any band edge, level or trapping that they would bring is left out.", "These further numbers aren't settled. States at a charge of 0 and −2 aren't counted, since the whole cell rearranged. If they are counted, then by r²SCAN's own states, at +2, +1, 0, −1 and −2, (+2/0) lies 1.20 eV above the valence-band top, and (0/−2) lies 0.54 eV below the conduction-band bottom. The formation energy in mid-gap is then 2.70 eV, under the conditions of growth that favour the defect most.", "The remaining notes are on the crystal's structure and ground state.", "Only estimates put some other structures of this formula higher, so one may still be lower. They rest partly on stored DFT results in our DFT code's r²SCAN+rVV10, shifted by a fit to the scale of our DFT code's r²SCAN, and partly on a structure that a learned potential relaxed, and DFT didn't."]}, "run_times": {"this_property": ["Our DFT code, r²SCAN single point (24 atoms, 28 k-points): 29 s on 4 vCPUs (Intel Xeon).", "Our DFT code, HSE06 single point with band energies (24 atoms, 28 k-points, bands at 2 k-points): 3.8 min on 16 vCPUs (AMD EPYC).", "Our DFT code, r²SCAN single point with band energies (24 atoms, 54 k-points, bands at 4 k-points): 52 s on 4 vCPUs (Intel Xeon).", "Our DFT code, r²SCAN DFPT Γ-point phonons, permittivity and Born charges with their ground state (24 atoms, 32 k-points, further k-points of its own for the field's response): 95 s on 16 vCPUs (AMD EPYC).", "pydefect, finite-size charge corrections, 19 runs: 2 to 3 s each on 4 vCPUs (Intel Xeon), summing to 39 s.", "Its runs, timed or not, include those on the perfect crystal, and any on an element, but not those behind its hull of competing phases."]}}